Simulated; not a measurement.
{"formula": "CuScHfSe4", "space_group": "Imma", "property": "point defect", "of": {"defect": "Mn on Hf's site"}, "method": {"name": "r²SCAN supercell at one k-point, searched from several starting structures in PBEsol, corrected for its size, and set against HSE06's band edges", "program": "VASP 6.6.1, with our DFT code for the band edges and the permittivity, and pydefect 0.10.1 for the correction", "known_error": "Twenty-nine levels of Ti to Cu, nearly all in tetrahedral semiconductors, were 0.2 eV from measured ones on average, but both in gaps of over 3.5 eV were 0.8 too high; formation energies were 0.5 eV off for Schottky and Frenkel pairs, nearly all in halides, and a like calculation of neutral oxygen vacancies was 0.8 eV off; those tests had no host whose gap r²SCAN closes."}, "notes": ["Charges from +3 to −3 were calculated, in a supercell of 56 atoms whose images lie 10.9 Å apart. There, at one mean-value k-point, away from Γ, VASP relaxed 41 defect structures with PBEsol, and then, with r²SCAN, the best at each charge that the defect held. A relaxation stops, often at its first step in the second functional, once it is predicted to gain under 4 meV more in the first or 8 meV in the second, and that gain is counted. One that runs out of steps may have up to 50 meV left. The size correction (after Kumagai and Oba) uses a static permittivity of 19 to 32 by axis, from our DFT code's perturbation theory with r²SCAN. That functional gives this crystal next to no gap, so the permittivity is a rough one, from a coarse k-mesh that avoids the points of high symmetry.", "The values leave out spin–orbit coupling.", "The remaining notes are on the crystal's structure and ground state.", "r²SCAN puts Cu's and Ag's filled d levels too high, so such a compound's gap is typically 0.6 to 1.1 eV too narrow, and can close."], "caution": "Some of these results are doubtful; see the notes after them.", "values": {"host_band_gap_eV": 0.59, "stable_charges": [0, -1, -2], "transition_levels": [{"charges": "0/-1", "above_valence_band_eV": 0.32, "below_conduction_band_eV": 0.27}, {"charges": "-1/-2", "above_valence_band_eV": 0.5, "below_conduction_band_eV": 0.09}], "formation_energy_with_fermi_level_at_valence_band_top_eV": {"0": 0.45, "-1": 0.77, "-2": 1.26}, "formation_energy_with_fermi_level_in_mid_gap_eV": 0.45, "growth_for_these_energies": {"favours_the_defect": "most", "chemical_potentials_from_elements_at_0_K_eV": {"Mn": -1.6, "Hf": -4.09}, "in_equilibrium_with": ["solid CuSe from our own calculations", "solid Sc₂Se₃ from the Materials Project", "solid CuMn₂Se₄ (structure by analogy)"]}, "unpaired_electrons": {"0": 3, "-1": 4, "-2": 5}, "capture_of_a_carrier": {"charge_before": -1, "captures": "hole", "zero_phonon_line_eV": 0.32, "relaxation_energy_eV": 0.13, "mean_phonon_energy_meV": null, "huang_rhys_factor": null, "classical_barrier_to_nonradiative_capture_eV": null, "emission_peak_if_radiative_eV": null, "emission_width_at_300_K_eV": null}}, "structure": {"cell": {"a": 7.692, "b": 7.707, "c": 10.906}, "sites": [["Cu", "4e", 0, 0.25, 0.6198], ["Sc", "4a", 0, 0, 0], ["Hf", "4c", 0.25, 0.25, 0.25], ["Se", "8h", 0, 0.0066, 0.2494], ["Se", "8i", 0.2443, 0.25, 0.0062]], "relaxed_in": "r²SCAN", "starting_structure": "a calculated one from the Alexandria database"}, "ground_state": {"method": "r²SCAN", "program": "our DFT code", "energy_above_hull_meV_per_atom": 0, "magnetic_order": "none"}, "notes_on_the_results": {"notes": ["Aligned by the mean electrostatic potential, HSE06's valence-band top lies 0.38 eV below r²SCAN's, and its conduction-band bottom 0.18 eV above r²SCAN's, whose gap is 0.02 eV with the supercell's settings. Since its bands meet or nearly do, r²SCAN's edges needn't be the same states as HSE06's, so whatever rests on them is rough. Unless it is said below, a deep level stays put while those edges move, so its depth changes by that edge's shift.", "At a charge of 0, with three unpaired electrons and 81% of the atoms' spin on one Mn, it has 6 Se at 2.57 to 2.61 Å, where Hf had 6 Se at 2.66 to 2.69 Å. At a charge of −1, with four unpaired electrons and 87% of the atoms' spin on one Mn, it has 6 Se at 2.64 to 2.70 Å, where Hf had 6 Se at 2.66 to 2.69 Å. At a charge of −2, with five unpaired electrons and 94% of the atoms' spin on one Mn, it has 6 Se at 2.67 to 2.75 Å, where Hf had 6 Se at 2.66 to 2.69 Å.", "At a charge of −1 the defect can capture a hole from the valence-band top, which frees 0.32 eV. The atoms then move, by 2.1 amu^½ Å in mass-weighted distance, and give 0.13 eV to phonons, so the emission peaks at 0.19 eV. Of that relaxation, 0.06 eV is the correction for the cell's size, mostly for the ions' polarisation beyond it. The motion and its forces are only those within the cell. They relax too little within the cell for the phonons' energy to be told from noise, but by a classical estimate the band is 0.19 eV wide at half its height at 300 K. As it came, that energy is 13 meV, for a Huang–Rhys factor of 9.6, which is only for information. The two states' parabolas cross 0.07 eV up, which is the classical barrier to capture without light. Any error in HSE06's gap passes into these energies. This isn't the light of a transition within Mn's own d or f shells, which wasn't calculated. With so little relaxation the barrier can't be told from noise either. By these energies so much of what the capture frees goes to phonons that it would hardly give light, so its peak and width are only for information. In our tests in GaN, this method's emission peaks were 0.15 to 0.9 eV too low.", "Where Mn has a partly filled d or f shell, its levels are less sure, since r²SCAN misplaces such a shell. That near the conduction-band bottom, and at so high a charge, (−1/−2) may not lie in the gap at all, given the error of the correction for the cell's size.", "These numbers aren't settled, and are only for information. With the Fermi level at the valence-band top, the formation energy came out at 2.71 eV at a charge of +1.", "With the Fermi level at the valence-band top, the formation energy is 4.43 eV at a charge of +3 and 4.93 eV at −3. By these runs those charges are never stable, and in a larger cell the defect may not keep them.", "Elemental Mn is taken as antiferromagnetic, body-centred cubic δ-Mn. That came out below α-Mn, the real form at room temperature, in the collinear magnetic orders that we calculated.", "The level (−1/−2) lies inside r²SCAN's own conduction band, and would leave the gap if it moved with that edge to HSE06's. The charge −1 is stable by only 0.09 eV, which is within this method's error, so it may not be stable at all. Only the nearest neighbours are listed, so longer bonds may be left out."]}, "run_times": {"this_property": ["Our DFT code, r²SCAN single point (14 atoms, 3×3×3 k-mesh): 18 s on 4 vCPUs (Intel Xeon).", "Our DFT code, HSE06 single point, 2 runs (14 atoms, 48 k-points): 1.9 to 3.6 min each on 16 vCPUs (Intel Xeon).", "Our DFT code, HSE06 single point with band energies (14 atoms, 48 k-points, bands at 4 k-points): 4.6 min on 16 vCPUs (Intel Xeon).", "Our DFT code, r²SCAN single point with band energies (14 atoms, 4×4×4 k-mesh, bands at 4 k-points): 27 s on 4 vCPUs (Intel Xeon).", "Our DFT code, r²SCAN DFPT permittivity and Born charges with their ground state (14 atoms, 3×3×3 k-mesh): 7.3 min on 16 vCPUs (Intel Xeon).", "Our DFT code, r²SCAN DFPT Γ-point phonons with their ground state (14 atoms, 3×3×3 k-mesh): 34 min on 16 vCPUs (Intel Xeon).", "pydefect, finite-size charge corrections, 45 runs: 1 to 3 s each on 4 vCPUs (AMD EPYC), summing to 1.7 min.", "Its runs, timed or not, include those on the perfect crystal, and any on an element, but not those behind its hull of competing phases."]}}